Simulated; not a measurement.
{"formula": "Ba2Cu2Te4O11Br2", "space_group": "P-1", "property": "electric field gradients and quadrupole couplings", "method": {"name": "r²SCAN+U (U = 3 eV on Cu)", "program": "dft", "known_error": "In our tests on 74 crystals, none a known magnet or with a U, 83 quadrupole couplings lay typically 10% from the measured ones, but small ones can be far off, and in four salts with nearly degenerate d orbitals Fe's Mössbauer splittings were mostly 1.6 to 3 times too large."}, "notes": ["The gradients are for atoms at rest. Vzz is the tensor's principal value of largest size. A coupling is the size of eQVzz/h, for the isotope's tabulated quadrupole moment Q (Stone, IAEA, INDC(NDS)-0833, 2021). A site's number counts its element's sites in the structure's order.", "Spin–orbit coupling is left out, which can move the gradients at and beside Te. In our tests it moved some heavy elements' by next to nothing, and Bi's in Bi₂Se₃ by over half.", "The gradients are those of the magnetic state, whose order, uneven filling of the orbitals or slight distortion can give a site a gradient or an asymmetry that the structure's symmetry forbids. Where it makes a site's atoms differ, the largest is given. An NQR line leaves out the hyperfine field of that order, which would split it.", "The remaining notes are on the crystal's structure and ground state.", "In our tests on ten oxides and oxychlorides of divalent Cu, the gap in r²SCAN with a U missed measured ones by 0.4 eV on average, and was from 1.0 too narrow to 0.4 too wide.", "r²SCAN+U can choose the wrong magnetic order, or give one to a crystal that really has none."], "caution": "The crystal's structure or ground state is in some doubt; see the notes after the results.", "values": {"sites": {"Ba1": {"Vzz_1e21_V_per_m2": -5.23, "asymmetry": 0.7, "isotope": "137Ba", "quadrupole_coupling_size_MHz": 29.9, "highest_NQR_line_MHz": 16.1}, "Ba2": {"Vzz_1e21_V_per_m2": -4.8, "asymmetry": 0.62, "isotope": "137Ba", "quadrupole_coupling_size_MHz": 27.4, "highest_NQR_line_MHz": 14.6}, "Cu1": {"Vzz_1e21_V_per_m2": -10.9, "asymmetry": 0.06, "Vzz_axis": "at 80° to its shortest bond (to O)", "isotope": "63Cu", "quadrupole_coupling_size_MHz": 58.2, "highest_NQR_line_MHz": 29.1}, "Cu2": {"Vzz_1e21_V_per_m2": -10.8, "asymmetry": 0.07, "Vzz_axis": "at 80° to its shortest bond (to O)", "isotope": "63Cu", "quadrupole_coupling_size_MHz": 57.3, "highest_NQR_line_MHz": 28.7}, "Te1": {"Vzz_1e21_V_per_m2": -43.9, "asymmetry": 0.01}, "Te2": {"Vzz_1e21_V_per_m2": -50.4, "asymmetry": 0.47}, "Te3": {"Vzz_1e21_V_per_m2": -44.3, "asymmetry": 0.0}, "Te4": {"Vzz_1e21_V_per_m2": -51.1, "asymmetry": 0.43}, "Br1": {"Vzz_1e21_V_per_m2": -7.88, "asymmetry": 0.24, "isotope": "79Br", "quadrupole_coupling_size_MHz": 58.8, "highest_NQR_line_MHz": 29.7}, "Br2": {"Vzz_1e21_V_per_m2": -7.86, "asymmetry": 0.26, "isotope": "79Br", "quadrupole_coupling_size_MHz": 58.6, "highest_NQR_line_MHz": 29.6}, "O1": {"Vzz_1e21_V_per_m2": 10.7, "asymmetry": 0.42, "isotope": "17O", "quadrupole_coupling_size_MHz": 6.61, "highest_NQR_line_MHz": 1.92}, "O2": {"Vzz_1e21_V_per_m2": 10.7, "asymmetry": 0.38, "isotope": "17O", "quadrupole_coupling_size_MHz": 6.63, "highest_NQR_line_MHz": 1.94}, "O3": {"Vzz_1e21_V_per_m2": 11.2, "asymmetry": 0.53, "isotope": "17O", "quadrupole_coupling_size_MHz": 6.95, "highest_NQR_line_MHz": 1.99}, "O4": {"Vzz_1e21_V_per_m2": 10.9, "asymmetry": 0.37, "isotope": "17O", "quadrupole_coupling_size_MHz": 6.74, "highest_NQR_line_MHz": 1.97}, "O5": {"Vzz_1e21_V_per_m2": 10.7, "asymmetry": 0.44, "isotope": "17O", "quadrupole_coupling_size_MHz": 6.61, "highest_NQR_line_MHz": 1.92}, "O6": {"Vzz_1e21_V_per_m2": 11.4, "asymmetry": 0.5, "isotope": "17O", "quadrupole_coupling_size_MHz": 7.08, "highest_NQR_line_MHz": 2.03}, "O7": {"Vzz_1e21_V_per_m2": 11.2, "asymmetry": 0.53, "isotope": "17O", "quadrupole_coupling_size_MHz": 6.96, "highest_NQR_line_MHz": 1.99}, "O8": {"Vzz_1e21_V_per_m2": 10.9, "asymmetry": 0.34, "isotope": "17O", "quadrupole_coupling_size_MHz": 6.75, "highest_NQR_line_MHz": 1.98}, "O9": {"Vzz_1e21_V_per_m2": 10.9, "asymmetry": 0.37, "isotope": "17O", "quadrupole_coupling_size_MHz": 6.74, "highest_NQR_line_MHz": 1.97}, "O10": {"Vzz_1e21_V_per_m2": 10.5, "asymmetry": 0.23, "isotope": "17O", "quadrupole_coupling_size_MHz": 6.5, "highest_NQR_line_MHz": 1.93}, "O11": {"Vzz_1e21_V_per_m2": 11.4, "asymmetry": 0.51, "isotope": "17O", "quadrupole_coupling_size_MHz": 7.07, "highest_NQR_line_MHz": 2.03}}}, "structure": {"cell": {"a": 9.306, "b": 9.308, "c": 9.51, "alpha": 99.66, "beta": 99.56, "gamma": 108.33}, "sites": [["Ba", "2i", 0.2317, 0.4818, 0.4308], ["Ba", "2i", 0.2652, 0.0175, 0.5701], ["Cu", "2i", 0.0507, 0.3005, 0.7011], ["Cu", "2i", 0.4509, 0.2011, 0.3005], ["Te", "2i", 0.0428, 0.067, 0.2156], ["Te", "2i", 0.2039, 0.6958, 0.7997], ["Te", "2i", 0.3151, 0.7927, 0.213], ["Te", "2i", 0.4441, 0.4588, 0.8048], ["Br", "2i", 0.1085, 0.3558, 0.0454], ["Br", "2i", 0.3316, 0.0841, 0.956], ["O", "2i", 0.008, 0.0767, 0.6661], ["O", "2i", 0.0387, 0.7989, 0.6768], ["O", "2i", 0.0721, 0.5071, 0.6669], ["O", "2i", 0.1726, 0.739, 0.3299], ["O", "2i", 0.2448, 0.1765, 0.3357], ["O", "2i", 0.2591, 0.3219, 0.6723], ["O", "2i", 0.3254, 0.761, 0.6659], ["O", "2i", 0.3462, 0.5995, 0.8882], ["O", "2i", 0.4265, 0.993, 0.3313], ["O", "2i", 0.4492, 0.7076, 0.3124], ["O", "2i", 0.4868, 0.424, 0.3297]], "relaxed_in": "r²SCAN+U (U = 3 eV on Cu)", "starting_structure": "a calculated one from the Materials Project"}, "ground_state": {"method": "r²SCAN+U", "program": "dft", "energy_above_hull_meV_per_atom": 0, "magnetic_order": "ferrimagnetic"}, "notes_on_the_results": {"notes": ["By Löwdin's projections, Cu1's d orbitals hold 9.26 electrons, and dxy + dx²−y² − (dxz + dyz)/2 − dz² is −0.64, with z along the axis of Vzz; Cu2's d orbitals hold 9.26 electrons, and dxy + dx²−y² − (dxz + dyz)/2 − dz² is −0.64, with z along the axis of Vzz. These counts move charge from anions to cations, so they compare only between sites with like neighbours, and to about 0.03 electron. A positive imbalance makes Vzz more positive, but uneven p orbitals, which aren't counted, often outweigh it.", "The remaining notes are on the crystal's structure and ground state.", "Its opposed Cu moments are equal, as in an antiferromagnet, and it counts as ferrimagnetic only because no symmetry relates their sites.", "The electrons with a U may settle in several states, and this is the lowest that a search found in this cell."]}, "run_times": {"this_property": ["r²SCAN+U single point with electric field gradients (42 atoms, 4×4×4 k-mesh, spin-polarised): 2.8 min on 16 vCPUs (AMD EPYC).", "r²SCAN+U single point (42 atoms, 4×4×4 k-mesh, spin-polarised): 3.8 min on 16 vCPUs (AMD EPYC).", "Together these used 1.7 vCPU-hours."]}}